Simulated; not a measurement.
{"series": "Crystals of M(C5H10NOS)3 (C5H10NOS is CCN(CC)C(=O)[S-])", "what_changes": "the metal M, or the crystal's form", "about": "These values are gathered from the members' own records, and the series may have further members that aren't given here. A pair of members is compared in the methods that have both. The methods disagree on it if two put it in opposite orders, each by more than any stated margin, and it's otherwise too close to tell if one is within that margin. Signs are counted likewise. A percentage is null where the mean size is within the margin. Agreement between methods doesn't show that they're right.", "quantities": [{"quantity": "the static energy of sublimation, in kJ/mol", "methods_and_checks": ["Plane-wave PAW DFT in VASP 6.6.1, at 520 eV, without spin–orbit coupling. rev-vdW-DF2 relaxed the crystal, with its cell and in its starting symmetry unless a mode at Γ proved clearly unstable, and the free molecule. r²SCAN-D4, r²SCAN+rVV10 and, in all but the dearest crystals, PBE0-D4 are single points on those structures. The compound is taken to stay this crystal and to evaporate whole: melting, other crystal forms, the loss of a ligand and decomposition weren't calculated, so a value doesn't show that it can be sublimed. In a check against measurements, rev-vdW-DF2 met our marks for enthalpies and temperatures, but missed our mark for changes between like compounds. They're mostly halides, carbonyls, cyclopentadienyls and β-diketonates, with no amide or alkoxide. Some vibrations, single points and gases' shapes were redone after its first scores. On 69 measured crystals the enthalpy's mean error was 13% in rev-vdW-DF2, 13% in r²SCAN-D4, 19% in r²SCAN+rVV10 and 11% in PBE0-D4, with biases of +8%, +3%, +17% and +3%. Part of that is the measurements', as two of one compound differ by 13% on average, in the 39 that have several. In rev-vdW-DF2 the change between 92 like pairs was off by 14 kJ/mol (81% of its mean size), with the right sign in 40 of the 53 changes of 10 kJ/mol or more. On 29, the kelvins at which a measured pressure is reached were off by 8%, 12%, 8% and 12%, in that order of methods, and the pressures by a mean 1.0, 1.6, 1.0 and 1.7 powers of ten. For the 16 metal-organics, hypothetical packings included, log10 of the calculated pressure over the measured one averaged +1.2, +1.9, +0.1 and +2.4, and 9 M(acac)3's entropies of sublimation were 12 to 20% too high, which r²SCAN+rVV10's high enthalpies offset. Hypothetical packings were off by 24% in 25 enthalpies and 15% in 6 temperatures, in rev-vdW-DF2. The worst temperature, ZrBr4's, was off by -44%."], "members": [{"member": "Ga(C5H10NOS)3 in P-1, hypothetical, packed as its analogue in COD 7027084", "rev-vdW-DF2": 179.3, "r²SCAN-D4": 158.2, "r²SCAN+rVV10": 178.2, "PBE0-D4": 158.0}, {"member": "In(C5H10NOS)3 in P-1, COD 7027084", "note": "Free In(C5H10NOS)3 has 2 modes under 15 cm⁻¹ in size. Unless it's only a group's turning, such a mode swings too far in the harmonic model, and each may overstate the pressure two to four times.", "rev-vdW-DF2": 191.3, "r²SCAN-D4": 169.6, "r²SCAN+rVV10": 191.2, "PBE0-D4": 169.4}], "agreement": {"margin": 2.0, "all methods": {"on_each_member's_sign": {"agree": 2, "disagree": 0}, "on_each_pair's_order": {"agree": 1, "disagree": 0}}, "r²SCAN-D4 against rev-vdW-DF2": {"on_each_member's_sign": {"agree": 2, "disagree": 0}, "on_each_pair's_order": {"agree": 1, "disagree": 0}, "mean_difference": -21.4, "mean_absolute_difference_as_percent_of_the_mean_size": 11.5, "mean_absolute_difference_in_changes_between_members_as_percent_of_their_mean_size": 5.0}, "r²SCAN+rVV10 against rev-vdW-DF2": {"on_each_member's_sign": {"agree": 2, "disagree": 0}, "on_each_pair's_order": {"agree": 1, "disagree": 0}, "mean_difference": -0.6, "mean_absolute_difference_as_percent_of_the_mean_size": 0.3, "mean_absolute_difference_in_changes_between_members_as_percent_of_their_mean_size": 8.3}, "PBE0-D4 against rev-vdW-DF2": {"on_each_member's_sign": {"agree": 2, "disagree": 0}, "on_each_pair's_order": {"agree": 1, "disagree": 0}, "mean_difference": -21.6, "mean_absolute_difference_as_percent_of_the_mean_size": 11.7, "mean_absolute_difference_in_changes_between_members_as_percent_of_their_mean_size": 5.0}}}]}